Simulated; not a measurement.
{"formula": "Nd2Ru2O7", "space_group": "Fd-3m", "property": "Mössbauer parameters", "of": {"nucleus": "99Ru"}, "method": {"name": "r²SCAN", "program": "our DFT code", "known_error": "In our tests its isomer shifts missed 11 measured ones by 0.06 mm/s on average, of a range of 1.9."}, "notes": ["The parameters are for atoms at rest. Velocities are for the γ ray of 89.4 keV. The coupling is eQVzz, for the excited level's tabulated quadrupole moment Q of +231 mb (Stone, IAEA, INDC(NDS)-0833, 2021).", "The hyperfine field rests on the calculated magnetic order, leaves out its orbital and dipolar parts, which can be as large, and isn't given as a value. In our tests on two oxides, with parallel spins, it was 0.9 and 2.9 times the measured one.", "The isomer shift is against Ru metal, from the density at the nucleus by a straight line that is fitted to the measured shifts of 11 sites. Four of those are complex ions, which we calculated in salts of our own choice. We haven't compared this nucleus's calculated couplings with measured ones. Any hyperfine field from the 4f moments of Nd is left out.", "The gradients are those of the magnetic state, whose order, uneven filling of the orbitals or slight distortion can give a site a gradient or an asymmetry that the structure's symmetry forbids.", "The gradient at Ru depends on how its open d shell is filled, which spin–orbit coupling, left out here, can change. In our tests on four salts of Fe with nearly degenerate d orbitals, the splittings were mostly 1.6 to 3 times too large.", "The remaining notes are on the crystal's structure and ground state.", "Nd is calculated as trivalent, with its 4f electrons held in the core, so their moment and levels are left out. Its PAW file is pslibrary's, regenerated with an added f projector that was set by agreement with VASP.", "r²SCAN can choose the wrong magnetic order, or give one to a crystal that really has none."], "caution": "The crystal's structure or ground state is in some doubt; see the notes after the results.", "values": {"sites": {"Ru": {"isomer_shift_mm_per_s": -0.31, "quadrupole_coupling_mm_per_s": -1.35, "Vzz_1e21_V_per_m2": -17.4, "asymmetry": 0.04, "Vzz_axis": "along ⟨111⟩", "contact_hyperfine_field_T": null}}}, "structure": {"origin_choice": 2, "cell": {"a": 10.381}, "sites": [["Nd", "16c", 0, 0, 0], ["Ru", "16d", 0.5, 0.5, 0.5], ["O", "8a", 0.125, 0.125, 0.125], ["O", "48f", 0.4193, 0.125, 0.125]], "relaxed_in": "r²SCAN", "starting_structure": "a calculated one from the Materials Project"}, "ground_state": {"method": "r²SCAN", "program": "our DFT code", "energy_above_hull_meV_per_atom": 3, "magnetic_order_without_4f_moments": "antiferromagnetic", "kind_of_order_is_decided_in_this_method": false}, "notes_on_the_results": {"notes": ["At Ru the calculation gives a contact hyperfine field of size 38.4 T.", "By Löwdin's projections, Ru's d orbitals hold 6.17 electrons, and dxy + dx²−y² − (dxz + dyz)/2 − dz² is −0.65, with z along the axis of Vzz. These counts move charge from anions to cations, so they compare only between sites with like neighbours, and to about 0.03 electron. A positive imbalance makes Vzz more positive, but uneven p orbitals, which aren't counted, often outweigh it.", "The remaining notes are on the crystal's structure and ground state.", "The magnetic order is undecided, since the states that were compared may fill their orbitals differently.", "In its magnetic order, a distortion shifts atoms by up to 0.02 Å, which is averaged out in the structure that is given.", "Without a U, the gap in r²SCAN of a compound with moments on an open d shell can be several times too narrow.", "The ground state leaves out spin–orbit coupling, which is strong on Ru, and can change or remove the moments, and with them the order and any gap."]}, "run_times": {"this_property": ["Our DFT code, r²SCAN single point with electric field gradients (44 atoms, 72 k-points, spin-polarised): 46 s on 16 vCPUs (AMD EPYC).", "Our DFT code, r²SCAN single point (44 atoms, 72 k-points, spin-polarised): 77 s on 16 vCPUs (AMD EPYC).", "Together these used 33 vCPU-minutes."]}}